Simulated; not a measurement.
{"formula": "GdP5", "space_group": "P2_1/m", "property": "surface energy and band edges", "of": {"face": "(0 1 0)", "termination": "half a plane of GdP, with P at 1.50 Å beneath it as cut"}, "method": {"name": "r²SCAN on a slab, with HSE06 for the band edges that are marked so", "program": "dft", "known_error": "Magnets with a gap are untested, and on ten faces of other crystals ionisation energies were on average 0.8 eV too low in r²SCAN and 0.4 eV off in HSE06, and up to 1.7 and 1.1 too low."}, "notes": ["The slab was started in the crystal's magnetic order, and no other was tried at the face.", "The moments are sizes, for each element's outermost atoms, however deep those lie. Each is within a sphere whose radius is about 0.4 of its atom's shortest bond, so a change in that bond at the face changes the value by that alone.", "The cut leaves half of one plane on each side, and a face that ends in a whole plane can have very different values.", "The cut breaks 11.4 Gd–P (2.97 to 3.03 Å) and 3.8 P–P (2.21 Å) bonds per nm², for the two new faces together.", "The slab's atoms weren't shaken in DFT, so any distortion that orders the orbitals at the face may have been missed. In our tests with a U on six faces whose ions have a choice of orbitals, shaking lowered two surface energies, by 12 and 23%.", "The slab is bare and stoichiometric. A learned potential (PET-OMat, with Tb for Gd) chose its cut and starting positions, from which r²SCAN relaxed it, with its middle held. A reconstruction may have been missed.", "The remaining notes are on the crystal's structure and ground state.", "r²SCAN can choose the wrong magnetic order, or give one to a crystal that really has none."], "caution": "Some of these results are doubtful; see the notes after them.", "structure": {"cell": {"a": 4.987, "b": 9.468, "c": 5.395, "beta": 102.36}, "sites": [["Gd", "2e", 0.0059, 0.25, 0.3493], ["P", "2e", 0.2844, 0.25, 0.898], ["P", "4f", 0.2897, 0.5298, 0.4025], ["P", "4f", 0.3844, 0.5914, 0.0454]], "relaxed_in": "r²SCAN", "starting_structure": "a measured one from the Crystallography Open Database", "slab": {"atoms": 72, "thickness_A": 28.4, "surface_cell": {"a": 5.39, "b": 9.97, "gamma": 77.6}}}, "values": {"surface_energy_J_per_m2": 0.92, "ionisation_energy_eV": 4.68, "electron_affinity_eV": 4.41, "ionisation_energy_hse06_eV": 4.95, "electron_affinity_hse06_eV": 4.33, "gap_at_face_eV": 0.27, "tensile_surface_stress_averaged_over_directions_N_per_m": 1.0, "outer_atoms_move_out_from_slab_middle_A": {"Gd": -0.56, "P": 0.21}, "moment_within_spheres_of_topmost_atoms_μB": {"Gd": 7.0}, "their_moment_within_spheres_in_the_crystal_μB": {"Gd": 7.04}}, "ground_state": {"method": "r²SCAN", "program": "dft", "energy_above_hull_meV_per_atom": 0, "magnetic_order": "antiferromagnetic"}, "notes_on_the_results": {"notes": ["Relaxing moves Gd atoms by up to 1.1 Å, so the values are of a face that has rearranged, and may no longer end as it was cut.", "Another cut of this face gives 0.94 J/m², as the mean of its two sides.", "The remaining notes are on the crystal's structure and ground state.", "In r²SCAN, a gap as narrow as this crystal's is often half the real one, or less."]}, "run_times": {"this_property": ["The learned potential PET-OMat, first guess at the structure, which DFT may not use (24 atoms): 9 s on 4 vCPUs (AMD EPYC).", "The learned potential PET-OMat, screening and relaxations of candidate slabs, 3 runs (at most 96 atoms): from 1.7 min (1 face) to 5.9 min (14 faces) on 16 vCPUs (Intel Xeon), summing to 9.3 min.", "r²SCAN relaxation in a fixed cell, 11 runs (spin-polarised, cell with vacuum): from 37 s (72 atoms, 15 k-points, 2 steps) to 6.4 min (120 atoms, 12 k-points, 6 steps) on 16 vCPUs, summing to 33 min.", "r²SCAN single point, 20 runs (spin-polarised): from 7 s (24 atoms, 81 k-points) to 8.6 min (120 atoms, 30 k-points, cell with vacuum) on 16 vCPUs, summing to 29 min.", "r²SCAN single point with band energies, 5 runs (spin-polarised): from 11 s (24 atoms, 45 k-points, bands at 1 k-point) to 6.3 min (72 atoms, 18 k-points, bands at 22 k-points, cell with vacuum) on 16 vCPUs, summing to 18 min.", "r²SCAN single point with band energies (24 atoms, 16 k-points, bands at 1 k-point, spin-polarised): 17 s on 4 vCPUs (Intel Xeon).", "HSE06 single point with band energies, 2 runs (24 atoms, 16 k-points, bands at 2 k-points, spin-polarised): 22 to 70 s each on 16 vCPUs.", "PBEsol+U single point, 2 runs (24 atoms, 6 k-points, spin-polarised): 10 s each on 4 vCPUs (AMD EPYC).", "PBEsol+U search for the lowest filling of the orbitals (24 atoms, 6 k-points, spin-polarised, light settings): 33 s on 4 vCPUs (AMD EPYC).", "HSE06 single point with band energies (24 atoms, 16 k-points, bands at 5 k-points, spin-polarised): 49 s on 16 vCPUs (AMD EPYC).", "HSE06 single point, 4 runs (spin-polarised, cell with vacuum): from 1.7 min (48 atoms, 6 k-points) to 22 min (72 atoms, 4 k-points) on 16 vCPUs, summing to 28 min.", "HSE06 single point (72 atoms, 6 k-points, spin-polarised, cell with vacuum): 7.0 min on 32 vCPUs (Intel Xeon).", "Together these used 36 vCPU-hours.", "These runs were for 5 cuts of its faces together."]}}